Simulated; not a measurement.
{"material": "PtGe on AlGaAs₂(110)", "family": "semiconductors under one contact", "design": {"semiconductor": "AlGaAs2", "face": "(110)", "contact": "PtGe"}, "name": "PtGe on AlGaAs₂(110)", "semiconductor": "AlGaAs2", "semiconductor_face": "(110)", "contact": "PtGe", "contact_structure": "MnP type", "contact_space_group": "Pnma", "spin": "none, so any magnetic order is left out", "terminating_element": null, "segregated_element": null, "method": "Periodic cells of alternating semiconductor and contact, each with two interfaces and its own orientation of the contact, which takes the strain. The learned potential PET-MAD chose each cell's endings and arrangement. Our DFT code then relaxed all but the semiconductor's middle in r²SCAN (PAW, 480 eV). A barrier joins r²SCAN's Fermi level to the bulk's HSE06 band edges through the electrostatic potential in that middle, with spin–orbit coupling in the valence edge. It and the interface energy are means of the cell's two interfaces. The interface energy is against the bulk semiconductor and the strained contact, whose strain energy is the learned potential's, at the chemical potentials given, which are in the middle of any range that is left free, and against the pure element for any added atoms. That with no reservoir has each cell at the potentials that favour it least, of those that the two crystals allow with the difference between the two mixed elements held as given. A relaxation has settled once its forces are under 0.12 eV/Å and the next step promises under 0.03 eV, or once they are under 0.35 eV/Å and two steps have gained under 0.03 eV.", "check_against_measurements": {"summary": "The calculated electron barriers were compared with 84 published values, for cleanly laid metals and a few silicides on 16 semiconductors, and their difference between two semiconductors under one contact was 0.42 eV off (root mean square), or 0.38 eV without two partly finished cases. Diamond, SiC, GaN and ZnO were then set aside, as their barriers had been 0.6 to 1.2 eV off in separate checks of changing the contact, and on the other eleven it was 0.30 eV off, against 0.58 eV for predicting none, with barriers that were 0.16 eV too low on average, and nearly 0.4 eV on ZnS, ZnTe and CdTe. The difference between two contacts on one III–V crystal was worse than predicting none, and so was that between two nitrides or other such compounds on Si or Ge. On Ge, counting a later comparison, six of the seven contacts that were calculated under 0.35 eV measure 0.49 to 0.60. The ordered alloys, InAs, GaSb, AlSb, AlP, BP, BAs, BeTe, CdSe, the polar faces of CdS, compound contacts on any of these but Si and Ge, hole barriers, interface energies and the effect of changing the face are unchecked.", "properties": {"electron barrier": {"bar": "missed, with an error in a change of 0.42 eV, against a bar of 0.40 and 1.50 for predicting no change, once two partly finished cases are counted", "least_change_taken_as_resolved": "0.45 eV"}}, "failed": {"a barrier's change between two contacts on one III–V crystal": "an error in a change of 0.22 eV, against a bar of 0.40 and 0.17 for predicting no change", "a barrier's change between two nitrides or other such compounds on Si or Ge": "an error in a change of 0.36 eV, against a bar of 0.40 and 0.26 for predicting no change"}}, "notes": ["arsenic's chemical potential is against its layers as r²SCAN relaxed them, which lie much further apart than in grey arsenic", "every interface is clean and at 0 K; the search lets the outer 3 to 4 Å of each crystal mix, which for a reactive metal can take up most or all of the contact, as that may be only 11 Å thick", "the search is short and can miss the lowest arrangement, and the barriers have no image lowering or band bending", "the k-mesh is shifted to leave out the zone's centre, so states at a band's very edge aren't sampled; a negative barrier means that the Fermi level lies in the band, and its size is rough", "VASP supplied the band edges' small steps from the k-mesh to the true extrema, and the spin–orbit shift", "the two mixed elements' chemical potentials differ as the energies of formation of AlAs and GaAs do, or as nearly as the contact allows", "AlGaAs₂ is an ordered crystal, which stands for the alloy with equal parts", "a parent compound's calculated gap is 0.2 to 0.4 eV too narrow, so this crystal's is probably narrower than the real alloy's"], "electron_barrier_eV": 1.0, "hole_barrier_eV": 0.73, "hse06_band_gap_eV": 1.74, "interface_energy_J_per_m2": 0.78, "interface_energy_with_no_reservoir_J_per_m2": 0.98, "values_are": "means over the cells", "cells_without_a_result": 0, "barrier_standard_error_eV": 0.09, "barrier_standard_error_is": "from these cells' scatter", "chemical_potentials_against_the_elements_eV": {"Al": -0.79, "Ga": -0.45, "As": -0.45, "Pt": -0.47, "Ge": -0.47}, "cells": [{"contact_face": "(111)", "contact_strains_percent": [1.8, -5.3], "area_angstrom2": 45.5, "formula": "Al14As26Ga12Ge16Pt19", "electron_barrier_eV": 1.18, "hole_barrier_eV": 0.56, "interface_energy_J_per_m2": 0.63, "rough_electron_barriers_at_the_semiconductors_upper_and_lower_faces_from_the_field_in_its_middle_eV": [1.37, 0.98], "k_mesh": [4, 4, 1], "largest_force_eV_per_angstrom": 0.07, "relaxation_settled": true, "thickest_mixed_layer_angstrom": 0.0, "contact_atoms": 35, "contact_atoms_over_3.6_angstrom_from_the_semiconductors": 19, "structure_from_the_learned_potential": {"lattice_angstrom": [[4.015, 5.667, 0.0], [-4.015, 5.667, 0.0], [0.261, 1.151, 38.677]], "species": ["Pt", "Pt", "Ge", "Ge", "Ge", "Pt", "Pt", "Ge", "Pt", "Pt", "Al", "Al", "As", "As", "As", "As", "Ga", "Ga", "Al", "Al", "As", "As", "Ga", "As", "Ga", "As", "Al", "Al", "As", "As", "Ga", "As", "Ga", "As", "Al", "Al", "As", "As", "Ga", "As", "Ga", "As", "Al", "Al", "As", "As", "Ga", "As", "Ga", "As", "As", "As", "Al", "Al", "Ga", "As", "As", "Ga", "As", "Al", "As", "Pt", "Al", "Pt", "Pt", "Ge", "Pt", "Ge", "Ge", "Pt", "Ge", "Pt", "Pt", "Ge", "Pt", "Ge", "Ge", "Pt", "Ge", "Pt", "Pt", "Ge", "Pt", "Ge", "Ge", "Pt", "Ge"], "cartesian_positions_angstrom": [[2.43, 6.803, -16.626], [-0.037, 3.551, -16.311], [-1.79, 5.723, -15.312], [0.775, 8.105, -15.048], [1.483, 5.028, -14.918], [-1.741, 8.246, -14.798], [-0.101, 10.708, -14.596], [-0.106, 1.878, -14.426], [-1.6, 3.694, -13.633], [-0.106, 6.294, -13.519], [-1.718, 8.464, -12.313], [1.273, 7.807, -12.143], [0.152, 10.087, -12.141], [0.233, 4.368, -12.022], [-1.95, 7.166, -10.131], [1.988, 7.014, -9.979], [0.081, 11.41, -10.059], [-0.048, 5.602, -9.92], [-1.989, 8.501, -8.056], [1.985, 8.494, -8.022], [0.011, 9.936, -8.067], [-0.014, 4.186, -7.962], [4.015, 5.667, -6.022], [-2.007, 7.089, -6.022], [0.0, 5.667, -6.022], [2.007, 7.089, -6.022], [2.007, 2.833, -4.015], [2.007, 8.5, -4.015], [0.0, 9.911, -4.015], [0.0, 4.245, -4.015], [4.015, 5.667, -2.007], [-2.007, 7.089, -2.007], [0.0, 5.667, -2.007], [2.007, 7.089, -2.007], [-2.007, 8.5, 0.0], [2.007, 8.5, 0.0], [0.0, 9.911, 0.0], [0.0, 4.245, 0.0], [4.015, 5.667, 2.007], [-2.007, 7.089, 2.007], [0.0, 5.667, 2.007], [2.007, 7.089, 2.007], [-2.007, 8.5, 4.015], [2.007, 8.5, 4.015], [0.0, 9.911, 4.015], [0.0, 4.245, 4.015], [4.015, 5.667, 6.022], [-2.007, 7.089, 6.022], [0.0, 5.667, 6.022], [2.007, 7.089, 6.022], [0.022, 4.195, 7.967], [-0.029, 9.928, 8.06], [1.981, 8.559, 8.011], [-1.992, 8.464, 8.046], [0.098, 5.617, 9.93], [-1.99, 6.98, 10.007], [1.996, 7.193, 10.015], [-0.109, 11.305, 10.133], [0.515, 4.463, 12.1], [-1.636, 8.03, 12.184], [-2.567, 4.343, 12.238], [3.092, 4.748, 12.424], [1.74, 6.815, 12.454], [-1.129, 5.934, 13.58], [0.394, 8.285, 13.842], [2.632, 4.662, 14.813], [2.774, 7.2, 15.058], [-2.812, 7.075, 14.988], [-2.051, 4.093, 15.123], [0.339, 3.997, 15.576], [0.412, 6.487, 15.697], [-1.206, 8.366, 16.413], [0.318, 10.826, 16.654], [2.626, 7.278, 17.596], [-1.284, 4.172, 18.069], [1.155, 3.912, 17.964], [-2.178, 6.613, 18.0], [0.255, 6.664, 18.356], [0.365, 9.134, 18.558], [2.738, 5.309, 19.181], [0.263, 2.051, 19.534], [-1.466, 4.282, 20.524], [-1.3, 6.826, 20.905], [1.14, 6.55, 20.775], [1.782, 3.563, 20.868], [0.191, 9.306, 21.209], [-3.679, 6.097, 21.476]]}, "structure_relaxed_in_r2scan": {"lattice_angstrom": [[4.015, 5.667, 0.0], [-4.015, 5.667, 0.0], [0.201, 1.076, 38.648]], "species": ["Pt", "Pt", "Ge", "Ge", "Ge", "Pt", "Pt", "Ge", "Pt", "Pt", "Al", "Al", "As", "As", "As", "As", "Ga", "Ga", "Al", "Al", "As", "As", "Ga", "As", "Ga", "As", "Al", "Al", "As", "As", "Ga", "As", "Ga", "As", "Al", "Al", "As", "As", "Ga", "As", "Ga", "As", "Al", "Al", "As", "As", "Ga", "As", "Ga", "As", "As", "As", "Al", "Al", "Ga", "As", "As", "Ga", "As", "Al", "As", "Pt", "Al", "Pt", "Pt", "Ge", "Pt", "Ge", "Ge", "Pt", "Ge", "Pt", "Pt", "Ge", "Pt", "Ge", "Ge", "Pt", "Ge", "Pt", "Pt", "Ge", "Pt", "Ge", "Ge", "Pt", "Ge"], "cartesian_positions_angstrom": [[2.479, 6.822, -16.608], [0.018, 3.534, -16.322], [-1.794, 5.722, -15.301], [0.794, 8.082, -15.044], [1.486, 5.038, -14.943], [-1.728, 8.226, -14.805], [-0.118, 10.68, -14.572], [-0.113, 1.863, -14.427], [-1.596, 3.71, -13.652], [-0.099, 6.268, -13.515], [-1.726, 8.418, -12.318], [1.283, 7.794, -12.171], [0.117, 10.083, -12.133], [0.222, 4.369, -12.023], [-1.975, 7.167, -10.118], [1.971, 7.024, -9.975], [0.053, 11.409, -10.056], [-0.066, 5.609, -9.914], [-1.997, 8.5, -8.053], [1.98, 8.495, -8.018], [0.003, 9.94, -8.068], [-0.021, 4.195, -7.96], [4.015, 5.667, -6.022], [-2.007, 7.089, -6.022], [0.0, 5.667, -6.022], [2.007, 7.089, -6.022], [2.007, 2.833, -4.015], [2.007, 8.5, -4.015], [0.0, 9.911, -4.015], [0.0, 4.245, -4.015], [4.015, 5.667, -2.007], [-2.007, 7.089, -2.007], [0.0, 5.667, -2.007], [2.007, 7.089, -2.007], [-2.007, 8.5, 0.0], [2.007, 8.5, 0.0], [0.0, 9.911, 0.0], [0.0, 4.245, 0.0], [4.015, 5.667, 2.007], [-2.007, 7.089, 2.007], [0.0, 5.667, 2.007], [2.007, 7.089, 2.007], [-2.007, 8.5, 4.015], [2.007, 8.5, 4.015], [0.0, 9.911, 4.015], [0.0, 4.245, 4.015], [4.015, 5.667, 6.022], [-2.007, 7.089, 6.022], [0.0, 5.667, 6.022], [2.007, 7.089, 6.022], [0.018, 4.195, 7.968], [-0.025, 9.962, 8.069], [1.969, 8.568, 8.001], [-1.975, 8.481, 8.037], [0.093, 5.619, 9.926], [-1.976, 7.01, 10.007], [1.974, 7.197, 9.999], [-0.104, 11.355, 10.148], [0.578, 4.481, 12.105], [-1.603, 8.056, 12.191], [-2.523, 4.32, 12.228], [3.163, 4.77, 12.429], [1.755, 6.84, 12.46], [-1.115, 5.96, 13.567], [0.423, 8.324, 13.886], [2.668, 4.689, 14.823], [2.8, 7.22, 15.03], [-2.822, 7.1, 14.929], [-2.023, 4.129, 15.124], [0.374, 4.011, 15.54], [0.438, 6.496, 15.673], [-1.216, 8.346, 16.411], [0.312, 10.809, 16.681], [2.624, 7.257, 17.579], [-1.286, 4.128, 18.001], [1.146, 3.916, 17.94], [-2.176, 6.598, 18.012], [0.243, 6.628, 18.348], [0.362, 9.099, 18.535], [2.726, 5.303, 19.193], [0.249, 2.042, 19.536], [-1.466, 4.191, 20.474], [-1.344, 6.729, 20.883], [1.094, 6.531, 20.764], [1.786, 3.512, 20.831], [0.175, 9.238, 21.187], [-3.728, 6.028, 21.42]]}}, {"contact_face": "(101)", "contact_strains_percent": [1.7, -4.6], "area_angstrom2": 91.0, "formula": "Al28As52Ga26Ge37Pt42", "electron_barrier_eV": 0.94, "hole_barrier_eV": 0.8, "interface_energy_J_per_m2": 0.71, "rough_electron_barriers_at_the_semiconductors_upper_and_lower_faces_from_the_field_in_its_middle_eV": [0.85, 1.04], "k_mesh": [4, 2, 1], "largest_force_eV_per_angstrom": 0.05, "relaxation_settled": true, "thickest_mixed_layer_angstrom": 1.3, "contact_atoms": 79, "contact_atoms_over_3.6_angstrom_from_the_semiconductors": 48, "structure_from_the_learned_potential": {"lattice_angstrom": [[8.029, 0.0, 0.0], [0.0, 11.333, 0.0], [-3.186, -3.095, 40.574]], "species": ["Ge", "Ge", "Ge", "Pt", "Pt", "Ge", "Ge", "Pt", "Ge", "Pt", "Pt", "Pt", "Ge", "Pt", "Pt", "Pt", "Pt", "Pt", "Ge", "Ga", "Al", "Al", "Al", "Pt", "As", "As", "Al", "As", "As", "As", "As", "As", "Ga", "As", "Ga", "Ga", "Ga", "Al", "Al", "Al", "Al", "As", "As", "As", "As", "Ga", "As", "Ga", "As", "Ga", "As", "Ga", "As", "Al", "Al", "Al", "Al", "As", "As", "As", "As", "Ga", "As", "Ga", "As", "Ga", "As", "Ga", "As", "Al", "Al", "Al", "Al", "As", "As", "As", "As", "Ga", "As", "Ga", "As", "Ga", "As", "Ga", "As", "Al", "Al", "Al", "Al", "As", "As", "As", "As", "Ga", "As", "Ga", "As", "Ga", "As", "Ga", "As", "As", "As", "As", "As", "Al", "Al", "Al", "Al", "Ga", "As", "Ga", "Ga", "Ga", "As", "As", "As", "As", "As", "Al", "Al", "As", "As", "Al", "Ga", "Ge", "Pt", "Pt", "Pt", "Pt", "Ge", "Pt", "Pt", "Ge", "Al", "Ge", "Ge", "Ge", "Ge", "Ge", "Ge", "Ge", "Ge", "Pt", "Pt", "Pt", "Pt", "Pt", "Pt", "Pt", "Pt", "Pt", "Pt", "Pt", "Pt", "Ge", "Ge", "Ge", "Ge", "Ge", "Ge", "Ge", "Ge", "Ge", "Ge", "Ge", "Ge", "Pt", "Pt", "Pt", "Pt", "Pt", "Pt", "Pt", "Pt", "Pt", "Pt", "Pt", "Pt", "Ge", "Ge", "Ge", "Ge", "Ge", "Ge"], "cartesian_positions_angstrom": [[4.417, 2.725, -16.423], [4.434, 10.202, -16.389], [4.419, 6.523, -16.281], [2.777, 4.562, -15.662], [2.882, 0.761, -15.639], [1.196, 6.55, -15.526], [1.251, 10.205, -15.51], [6.82, 10.256, -15.555], [1.218, 2.69, -15.529], [6.797, 2.683, -15.53], [6.79, 6.663, -15.402], [2.892, 8.34, -15.275], [6.559, 4.668, -13.959], [0.576, 0.867, -13.893], [4.469, 2.706, -13.869], [4.623, 10.215, -13.885], [0.347, 8.398, -13.768], [4.412, 6.179, -13.723], [6.169, 0.779, -13.714], [1.999, 5.103, -13.364], [5.955, 8.118, -13.204], [2.973, 0.772, -13.116], [2.529, 7.689, -12.692], [2.124, 2.893, -12.194], [0.777, 10.293, -12.255], [7.961, 4.139, -11.909], [5.976, 2.682, -11.819], [4.154, 4.428, -11.848], [3.35, 9.948, -11.794], [6.008, 7.306, -10.306], [1.985, 7.095, -10.191], [2.013, 1.576, -10.055], [7.933, 5.788, -10.047], [6.026, 1.216, -9.937], [0.148, 11.308, -9.989], [4.063, 5.88, -9.813], [3.882, 11.359, -9.798], [6.053, 8.456, -8.113], [2.004, 8.432, -8.09], [6.045, 2.815, -8.028], [1.976, 2.901, -8.004], [7.993, 4.295, -8.059], [0.03, 9.869, -8.025], [4.039, 4.237, -8.005], [4.012, 9.826, -7.946], [8.029, 0.0, -6.022], [6.022, 7.089, -6.022], [8.029, 5.667, -6.022], [6.022, 1.422, -6.022], [4.015, 0.0, -6.022], [2.007, 7.089, -6.022], [4.015, 5.667, -6.022], [2.007, 1.422, -6.022], [6.022, 8.5, -4.015], [6.022, 2.833, -4.015], [2.007, 8.5, -4.015], [2.007, 2.833, -4.015], [8.029, 9.911, -4.015], [8.029, 4.245, -4.015], [4.015, 9.911, -4.015], [4.015, 4.245, -4.015], [8.029, 0.0, -2.007], [6.022, 7.089, -2.007], [8.029, 5.667, -2.007], [6.022, 1.422, -2.007], [4.015, 0.0, -2.007], [2.007, 7.089, -2.007], [4.015, 5.667, -2.007], [2.007, 1.422, -2.007], [6.022, 8.5, 0.0], [6.022, 2.833, 0.0], [2.007, 8.5, 0.0], [2.007, 2.833, 0.0], [8.029, 9.911, 0.0], [8.029, 4.245, 0.0], [4.015, 9.911, 0.0], [4.015, 4.245, 0.0], [8.029, 0.0, 2.007], [6.022, 7.089, 2.007], [8.029, 5.667, 2.007], [6.022, 1.422, 2.007], [4.015, 0.0, 2.007], [2.007, 7.089, 2.007], [4.015, 5.667, 2.007], [2.007, 1.422, 2.007], [6.022, 8.5, 4.015], [6.022, 2.833, 4.015], [2.007, 8.5, 4.015], [2.007, 2.833, 4.015], [8.029, 9.911, 4.015], [8.029, 4.245, 4.015], [4.015, 9.911, 4.015], [4.015, 4.245, 4.015], [8.029, 0.0, 6.022], [6.022, 7.089, 6.022], [8.029, 5.667, 6.022], [6.022, 1.422, 6.022], [4.015, 0.0, 6.022], [2.007, 7.089, 6.022], [4.015, 5.667, 6.022], [2.007, 1.422, 6.022], [7.995, 4.232, 7.963], [4.05, 4.242, 8.014], [4.018, 9.902, 8.032], [8.014, 9.859, 8.064], [1.997, 2.918, 7.933], [2.027, 8.487, 8.067], [6.018, 2.77, 8.071], [6.011, 8.475, 8.093], [0.041, 5.689, 9.887], [1.897, 1.453, 9.825], [3.89, 11.395, 9.968], [4.035, 5.685, 9.995], [-0.006, 11.31, 10.037], [2.039, 7.093, 10.11], [5.97, 1.358, 10.132], [6.079, 7.075, 10.184], [3.576, 3.988, 11.8], [7.936, 4.295, 11.843], [1.572, 2.55, 11.95], [5.891, 2.975, 11.994], [3.295, 10.288, 12.045], [0.838, 10.737, 12.394], [2.505, 7.932, 12.434], [6.739, 7.367, 12.605], [2.905, 5.367, 13.802], [0.401, 5.642, 13.864], [0.53, 8.753, 13.895], [0.633, 1.404, 13.945], [4.478, 7.278, 14.072], [6.174, 1.305, 14.076], [4.618, 3.352, 14.134], [4.463, 10.864, 14.171], [6.023, 5.348, 14.292], [6.13, 9.162, 14.356], [2.951, 1.527, 14.772], [2.867, 9.005, 14.985], [0.772, 3.494, 15.443], [0.686, 10.86, 15.738], [0.791, 7.131, 15.822], [5.545, 7.167, 16.423], [5.529, 10.951, 16.477], [5.512, 3.342, 16.462], [7.208, 1.499, 16.531], [7.196, 5.209, 16.587], [3.033, 3.382, 16.553], [7.219, 9.034, 16.637], [3.038, 11.001, 16.662], [3.116, 7.243, 16.775], [4.849, 1.498, 18.226], [4.845, 5.297, 18.222], [4.869, 9.107, 18.299], [0.754, 10.939, 18.327], [0.757, 3.381, 18.181], [0.74, 7.152, 18.343], [2.392, 1.527, 18.325], [2.4, 5.257, 18.288], [2.404, 9.067, 18.404], [7.232, 1.536, 19.101], [7.214, 5.261, 19.137], [7.221, 9.067, 19.198], [5.012, 10.973, 19.968], [5.022, 3.396, 19.934], [5.006, 7.153, 19.96], [1.806, 10.96, 20.733], [1.801, 3.396, 20.649], [1.79, 7.133, 20.721], [3.434, 1.507, 20.806], [3.428, 5.259, 20.802], [3.429, 9.029, 20.82], [7.388, 11.002, 20.872], [7.404, 3.409, 20.842], [7.367, 7.168, 20.882], [1.114, 1.577, 22.452], [1.037, 5.268, 22.474], [1.082, 9.068, 22.428], [5.01, 10.943, 22.482], [5.02, 3.382, 22.489], [5.044, 7.142, 22.512], [6.662, 1.51, 22.583], [6.661, 5.246, 22.729], [6.65, 9.068, 22.61], [3.465, 1.566, 23.403], [3.438, 5.282, 23.345], [3.453, 9.038, 23.354]]}, "structure_relaxed_in_r2scan": {"lattice_angstrom": [[8.029, 0.0, 0.0], [0.0, 11.333, 0.0], [-3.117, -3.073, 40.563]], "species": ["Ge", "Ge", "Ge", "Pt", "Pt", "Ge", "Ge", "Pt", "Ge", "Pt", "Pt", "Pt", "Ge", "Pt", "Pt", "Pt", "Pt", "Pt", "Ge", "Ga", "Al", "Al", "Al", "Pt", "As", "As", "Al", "As", "As", "As", "As", "As", "Ga", "As", "Ga", "Ga", "Ga", "Al", "Al", "Al", "Al", "As", "As", "As", "As", "Ga", "As", "Ga", "As", "Ga", "As", "Ga", "As", "Al", "Al", "Al", "Al", "As", "As", "As", "As", "Ga", "As", "Ga", "As", "Ga", "As", "Ga", "As", "Al", "Al", "Al", "Al", "As", "As", "As", "As", "Ga", "As", "Ga", "As", "Ga", "As", "Ga", "As", "Al", "Al", "Al", "Al", "As", "As", "As", "As", "Ga", "As", "Ga", "As", "Ga", "As", "Ga", "As", "As", "As", "As", "As", "Al", "Al", "Al", "Al", "Ga", "As", "Ga", "Ga", "Ga", "As", "As", "As", "As", "As", "Al", "Al", "As", "As", "Al", "Ga", "Ge", "Pt", "Pt", "Pt", "Pt", "Ge", "Pt", "Pt", "Ge", "Al", "Ge", "Ge", "Ge", "Ge", "Ge", "Ge", "Ge", "Ge", "Pt", "Pt", "Pt", "Pt", "Pt", "Pt", "Pt", "Pt", "Pt", "Pt", "Pt", "Pt", "Ge", "Ge", "Ge", "Ge", "Ge", "Ge", "Ge", "Ge", "Ge", "Ge", "Ge", "Ge", "Pt", "Pt", "Pt", "Pt", "Pt", "Pt", "Pt", "Pt", "Pt", "Pt", "Pt", "Pt", "Ge", "Ge", "Ge", "Ge", "Ge", "Ge"], "cartesian_positions_angstrom": [[4.415, 2.708, -16.439], [4.387, 10.2, -16.414], [4.394, 6.502, -16.312], [2.756, 4.531, -15.635], [2.839, 0.764, -15.609], [1.181, 6.519, -15.48], [1.204, 10.187, -15.484], [6.784, 10.196, -15.612], [1.191, 2.662, -15.578], [6.798, 2.67, -15.545], [6.788, 6.646, -15.43], [2.864, 8.338, -15.336], [6.547, 4.671, -14.002], [0.519, 0.806, -13.926], [4.502, 2.717, -13.902], [4.609, 10.227, -13.915], [0.342, 8.372, -13.791], [4.363, 6.247, -13.741], [6.141, 0.755, -13.686], [2.019, 5.048, -13.343], [5.95, 8.156, -13.275], [2.933, 0.828, -13.11], [2.54, 7.727, -12.714], [2.258, 2.912, -12.054], [0.759, 10.281, -12.267], [8.011, 4.156, -11.94], [6.022, 2.71, -11.852], [4.247, 4.481, -11.867], [3.322, 9.978, -11.818], [6.022, 7.319, -10.296], [1.997, 7.117, -10.2], [2.015, 1.546, -10.0], [7.944, 5.802, -10.067], [6.009, 1.232, -9.957], [0.131, 11.316, -9.995], [4.071, 5.901, -9.801], [3.881, 11.337, -9.805], [6.064, 8.449, -8.108], [2.014, 8.44, -8.093], [6.049, 2.818, -8.032], [1.978, 2.917, -7.997], [7.995, 4.311, -8.069], [0.034, 9.879, -8.021], [4.045, 4.247, -8.01], [4.029, 9.824, -7.937], [8.029, 0.0, -6.022], [6.022, 7.089, -6.022], [8.029, 5.667, -6.022], [6.022, 1.422, -6.022], [4.015, 0.0, -6.022], [2.007, 7.089, -6.022], [4.015, 5.667, -6.022], [2.007, 1.422, -6.022], [6.022, 8.5, -4.015], [6.022, 2.833, -4.015], [2.007, 8.5, -4.015], [2.007, 2.833, -4.015], [8.029, 9.911, -4.015], [8.029, 4.245, -4.015], [4.015, 9.911, -4.015], [4.015, 4.245, -4.015], [8.029, 0.0, -2.007], [6.022, 7.089, -2.007], [8.029, 5.667, -2.007], [6.022, 1.422, -2.007], [4.015, 0.0, -2.007], [2.007, 7.089, -2.007], [4.015, 5.667, -2.007], [2.007, 1.422, -2.007], [6.022, 8.5, 0.0], [6.022, 2.833, 0.0], [2.007, 8.5, 0.0], [2.007, 2.833, 0.0], [8.029, 9.911, 0.0], [8.029, 4.245, 0.0], [4.015, 9.911, 0.0], [4.015, 4.245, 0.0], [8.029, 0.0, 2.007], [6.022, 7.089, 2.007], [8.029, 5.667, 2.007], [6.022, 1.422, 2.007], [4.015, 0.0, 2.007], [2.007, 7.089, 2.007], [4.015, 5.667, 2.007], [2.007, 1.422, 2.007], [6.022, 8.5, 4.015], [6.022, 2.833, 4.015], [2.007, 8.5, 4.015], [2.007, 2.833, 4.015], [8.029, 9.911, 4.015], [8.029, 4.245, 4.015], [4.015, 9.911, 4.015], [4.015, 4.245, 4.015], [8.029, 0.0, 6.022], [6.022, 7.089, 6.022], [8.029, 5.667, 6.022], [6.022, 1.422, 6.022], [4.015, 0.0, 6.022], [2.007, 7.089, 6.022], [4.015, 5.667, 6.022], [2.007, 1.422, 6.022], [7.995, 4.248, 7.965], [4.042, 4.25, 8.028], [4.012, 9.919, 8.031], [8.011, 9.865, 8.059], [1.989, 2.92, 7.943], [2.027, 8.493, 8.072], [6.017, 2.788, 8.064], [6.003, 8.48, 8.094], [0.032, 5.717, 9.888], [1.863, 1.462, 9.837], [3.866, 11.419, 9.966], [4.025, 5.673, 10.032], [-0.031, 11.299, 10.047], [2.043, 7.104, 10.114], [5.955, 1.368, 10.109], [6.061, 7.094, 10.189], [3.548, 3.956, 11.845], [7.908, 4.313, 11.819], [1.533, 2.552, 11.988], [5.873, 2.994, 11.962], [3.279, 10.293, 12.037], [0.821, 10.71, 12.391], [2.525, 7.941, 12.435], [6.674, 7.359, 12.628], [2.871, 5.359, 13.851], [0.374, 5.583, 13.903], [0.503, 8.717, 13.842], [0.628, 1.358, 13.956], [4.473, 7.235, 14.082], [6.231, 1.268, 14.05], [4.653, 3.25, 14.122], [4.46, 10.946, 14.114], [6.006, 5.294, 14.293], [6.084, 9.184, 14.314], [2.92, 1.532, 14.823], [2.883, 9.009, 14.902], [0.782, 3.468, 15.429], [0.731, 10.833, 15.716], [0.781, 7.138, 15.781], [5.541, 7.172, 16.425], [5.546, 10.955, 16.453], [5.526, 3.317, 16.472], [7.214, 1.466, 16.571], [7.181, 5.204, 16.59], [3.066, 3.423, 16.534], [7.21, 9.042, 16.602], [3.103, 10.955, 16.642], [3.115, 7.238, 16.713], [4.831, 1.51, 18.241], [4.826, 5.319, 18.202], [4.854, 9.081, 18.271], [0.785, 10.929, 18.278], [0.78, 3.366, 18.15], [0.76, 7.149, 18.28], [2.406, 1.519, 18.272], [2.403, 5.258, 18.253], [2.419, 9.05, 18.394], [7.238, 1.513, 19.111], [7.211, 5.273, 19.119], [7.225, 9.063, 19.168], [5.029, 10.963, 19.94], [5.037, 3.402, 19.912], [5.035, 7.166, 19.938], [1.824, 10.949, 20.704], [1.828, 3.403, 20.642], [1.818, 7.137, 20.709], [3.425, 1.498, 20.82], [3.454, 5.266, 20.796], [3.429, 9.039, 20.846], [7.433, 10.98, 20.84], [7.454, 3.409, 20.789], [7.429, 7.161, 20.835], [1.105, 1.556, 22.442], [1.026, 5.269, 22.445], [1.047, 9.087, 22.436], [5.034, 10.955, 22.443], [5.07, 3.363, 22.428], [5.084, 7.142, 22.455], [6.683, 1.502, 22.575], [6.67, 5.24, 22.713], [6.647, 9.071, 22.611], [3.484, 1.588, 23.389], [3.443, 5.266, 23.31], [3.462, 9.028, 23.354]]}}, {"contact_face": "(010)", "contact_strains_percent": [-1.7, -1.9], "area_angstrom2": 68.3, "formula": "Al21As45Ga24Ge27Pt26", "electron_barrier_eV": 0.89, "hole_barrier_eV": 0.84, "interface_energy_J_per_m2": 1.0, "k_mesh": [6, 2, 1], "largest_force_eV_per_angstrom": 0.076, "relaxation_settled": true, "thickest_mixed_layer_angstrom": 0.0, "contact_atoms": 53, "contact_atoms_over_3.6_angstrom_from_the_semiconductors": 40, "structure_from_the_learned_potential": {"lattice_angstrom": [[0.0, 5.667, 0.0], [-12.044, 0.0, 0.0], [-1.723, -2.581, 43.626]], "species": ["Pt", "Ge", "Pt", "Ge", "Ge", "Ge", "Pt", "Pt", "Pt", "Pt", "Ge", "Pt", "Pt", "Ge", "Ge", "As", "Ga", "As", "Ga", "As", "Ga", "Al", "As", "Al", "Al", "As", "As", "As", "As", "As", "Ga", "Ga", "Ga", "Al", "Al", "Al", "As", "As", "As", "Ga", "As", "Ga", "As", "Ga", "As", "Al", "Al", "Al", "As", "As", "As", "Ga", "As", "Ga", "As", "Ga", "As", "Al", "Al", "Al", "As", "As", "As", "Ga", "As", "Ga", "As", "Ga", "As", "Al", "Al", "Al", "As", "As", "As", "Ga", "As", "Ga", "As", "Ga", "As", "As", "As", "As", "Al", "Al", "Al", "Ga", "Ga", "Ga", "As", "As", "As", "As", "Al", "As", "Al", "As", "Al", "Ga", "As", "Ga", "As", "As", "Ga", "Ge", "Pt", "Ge", "Pt", "Ge", "Ge", "Ge", "Pt", "Ge", "Pt", "Pt", "Ge", "Pt", "Ge", "Ge", "Ge", "Ge", "Ge", "Pt", "Pt", "Pt", "Pt", "Pt", "Pt", "Pt", "Pt", "Ge", "Ge", "Ge", "Ge", "Ge", "Ge", "Ge", "Ge", "Pt", "Pt", "Pt", "Pt"], "cartesian_positions_angstrom": [[-8.009, 5.674, -18.173], [-10.267, 1.078, -18.062], [-8.561, 2.884, -18.072], [-0.268, 3.729, -18.062], [-4.423, 0.921, -18.039], [-6.269, 3.85, -18.028], [-2.675, 2.728, -17.97], [-2.078, 5.547, -17.928], [-11.587, 5.448, -16.416], [-5.204, 2.561, -16.26], [-1.211, 1.638, -16.201], [-10.965, 2.69, -16.226], [-5.603, 5.446, -16.221], [-9.21, 4.509, -16.172], [-3.398, 4.273, -16.088], [-6.041, 1.431, -14.196], [-8.152, 5.69, -14.204], [-10.061, 1.622, -14.084], [-3.979, 5.624, -13.986], [-1.972, 1.347, -13.912], [-11.906, 5.685, -13.89], [-6.059, 2.822, -12.096], [-8.018, 4.295, -12.125], [-2.0, 2.872, -12.01], [-9.987, 2.856, -11.996], [-4.041, 4.197, -12.025], [-12.009, 4.205, -11.979], [-6.03, 1.427, -10.071], [-2.011, 1.412, -10.042], [-10.01, 1.409, -10.027], [-8.012, 5.648, -10.053], [-4.031, 5.665, -10.034], [0.01, 5.678, -10.012], [-6.023, 2.828, -8.037], [-2.01, 2.832, -8.03], [-10.029, 2.831, -8.027], [-8.022, 4.239, -8.037], [-4.019, 4.242, -8.031], [0.002, 4.236, -8.023], [-8.029, 0.0, -6.022], [-10.037, 1.422, -6.022], [-4.015, 0.0, -6.022], [-6.022, 1.422, -6.022], [0.0, 0.0, -6.022], [-2.007, 1.422, -6.022], [-10.037, 2.833, -4.015], [-6.022, 2.833, -4.015], [-2.007, 2.833, -4.015], [-8.029, 4.245, -4.015], [-4.015, 4.245, -4.015], [0.0, 4.245, -4.015], [-8.029, 0.0, -2.007], [-10.037, 1.422, -2.007], [-4.015, 0.0, -2.007], [-6.022, 1.422, -2.007], [0.0, 0.0, -2.007], [-2.007, 1.422, -2.007], [-10.037, 2.833, 0.0], [-6.022, 2.833, 0.0], [-2.007, 2.833, 0.0], [-8.029, 4.245, 0.0], [-4.015, 4.245, 0.0], [0.0, 4.245, 0.0], [-8.029, 0.0, 2.007], [-10.037, 1.422, 2.007], [-4.015, 0.0, 2.007], [-6.022, 1.422, 2.007], [0.0, 0.0, 2.007], [-2.007, 1.422, 2.007], [-10.037, 2.833, 4.015], [-6.022, 2.833, 4.015], [-2.007, 2.833, 4.015], [-8.029, 4.245, 4.015], [-4.015, 4.245, 4.015], [0.0, 4.245, 4.015], [-8.029, 0.0, 6.022], [-10.037, 1.422, 6.022], [-4.015, 0.0, 6.022], [-6.022, 1.422, 6.022], [0.0, 0.0, 6.022], [-2.007, 1.422, 6.022], [-12.04, 4.232, 8.018], [-4.034, 4.235, 8.024], [-8.026, 4.254, 8.054], [-2.017, 2.838, 8.014], [-10.024, 2.832, 8.028], [-6.037, 2.822, 8.047], [-12.038, 5.679, 9.995], [-4.054, 5.657, 10.02], [-8.018, 5.661, 10.081], [-2.029, 1.387, 9.988], [-10.025, 1.423, 10.046], [-6.032, 1.444, 10.108], [-0.021, 4.21, 11.959], [-2.025, 2.848, 11.928], [-4.018, 4.246, 12.038], [-10.036, 2.861, 12.032], [-8.024, 4.242, 12.128], [-6.016, 2.833, 12.159], [-0.162, 5.699, 13.854], [-10.098, 1.344, 13.946], [-3.927, 5.692, 14.012], [-2.033, 1.629, 14.023], [-6.02, 1.305, 14.17], [-8.102, 5.584, 14.199], [-3.081, 4.662, 16.084], [-1.271, 2.877, 16.133], [-11.014, 1.861, 16.149], [-0.726, 5.663, 16.34], [-8.394, 4.62, 16.489], [-5.715, 1.778, 16.592], [-6.281, 4.19, 17.83], [-3.818, 3.002, 17.862], [-7.849, 1.274, 17.86], [-10.284, 5.793, 17.948], [-9.657, 2.984, 17.923], [-0.006, 3.981, 17.996], [-4.403, 5.822, 18.003], [-2.061, 1.275, 17.988], [-3.095, 4.72, 19.854], [-9.063, 4.787, 19.892], [-5.002, 1.971, 19.885], [-10.966, 1.888, 19.827], [-6.691, 5.816, 19.926], [-0.678, 5.779, 19.805], [-7.381, 2.973, 19.833], [-1.36, 2.942, 19.925], [-4.358, 5.852, 21.786], [-10.401, 5.843, 21.778], [-3.684, 3.016, 21.807], [-9.721, 3.012, 21.751], [-6.073, 4.047, 21.746], [-0.071, 4.019, 21.795], [-7.994, 1.21, 21.784], [-1.989, 1.191, 21.731], [-3.117, 4.722, 23.722], [-9.077, 4.798, 23.672], [-4.974, 1.932, 23.714], [-11.016, 1.905, 23.655], [-6.688, 5.807, 23.701], [-0.722, 5.778, 23.588], [-7.367, 2.978, 23.61], [-1.339, 2.952, 23.792]]}, "structure_relaxed_in_r2scan": {"lattice_angstrom": [[0.0, 5.667, 0.0], [-12.044, 0.0, 0.0], [-1.734, -2.568, 43.536]], "species": ["Pt", "Ge", "Pt", "Ge", "Ge", "Ge", "Pt", "Pt", "Pt", "Pt", "Ge", "Pt", "Pt", "Ge", "Ge", "As", "Ga", "As", "Ga", "As", "Ga", "Al", "As", "Al", "Al", "As", "As", "As", "As", "As", "Ga", "Ga", "Ga", "Al", "Al", "Al", "As", "As", "As", "Ga", "As", "Ga", "As", "Ga", "As", "Al", "Al", "Al", "As", "As", "As", "Ga", "As", "Ga", "As", "Ga", "As", "Al", "Al", "Al", "As", "As", "As", "Ga", "As", "Ga", "As", "Ga", "As", "Al", "Al", "Al", "As", "As", "As", "Ga", "As", "Ga", "As", "Ga", "As", "As", "As", "As", "Al", "Al", "Al", "Ga", "Ga", "Ga", "As", "As", "As", "As", "Al", "As", "Al", "As", "Al", "Ga", "As", "Ga", "As", "As", "Ga", "Ge", "Pt", "Ge", "Pt", "Ge", "Ge", "Ge", "Pt", "Ge", "Pt", "Pt", "Ge", "Pt", "Ge", "Ge", "Ge", "Ge", "Ge", "Pt", "Pt", "Pt", "Pt", "Pt", "Pt", "Pt", "Pt", "Ge", "Ge", "Ge", "Ge", "Ge", "Ge", "Ge", "Ge", "Pt", "Pt", "Pt", "Pt"], "cartesian_positions_angstrom": [[-7.97, 5.634, -18.135], [-10.247, 1.031, -18.011], [-8.58, 2.833, -18.06], [-0.28, 3.719, -18.052], [-4.412, 0.858, -18.003], [-6.29, 3.811, -18.0], [-2.674, 2.673, -17.954], [-2.07, 5.514, -17.921], [-11.609, 5.423, -16.392], [-5.151, 2.536, -16.274], [-1.218, 1.633, -16.192], [-10.991, 2.663, -16.229], [-5.557, 5.392, -16.159], [-9.24, 4.5, -16.19], [-3.335, 4.227, -16.046], [-6.076, 1.462, -14.235], [-8.187, 5.716, -14.242], [-10.083, 1.63, -14.062], [-3.996, 5.656, -13.989], [-1.978, 1.344, -13.897], [-11.905, 5.668, -13.898], [-6.063, 2.84, -12.116], [-8.014, 4.339, -12.135], [-2.006, 2.889, -12.012], [-9.983, 2.887, -12.002], [-4.048, 4.226, -12.024], [-12.015, 4.221, -11.965], [-6.033, 1.447, -10.078], [-2.019, 1.425, -10.039], [-10.008, 1.425, -10.031], [-8.011, 5.664, -10.061], [-4.037, 5.681, -10.035], [0.008, 5.7, -10.016], [-6.024, 2.835, -8.04], [-2.011, 2.84, -8.03], [-10.027, 2.837, -8.028], [-8.022, 4.253, -8.039], [-4.02, 4.254, -8.031], [0.003, 4.25, -8.025], [-8.029, 0.0, -6.022], [-10.037, 1.422, -6.022], [-4.015, 0.0, -6.022], [-6.022, 1.422, -6.022], [0.0, 0.0, -6.022], [-2.007, 1.422, -6.022], [-10.037, 2.833, -4.015], [-6.022, 2.833, -4.015], [-2.007, 2.833, -4.015], [-8.029, 4.245, -4.015], [-4.015, 4.245, -4.015], [0.0, 4.245, -4.015], [-8.029, 0.0, -2.007], [-10.037, 1.422, -2.007], [-4.015, 0.0, -2.007], [-6.022, 1.422, -2.007], [0.0, 0.0, -2.007], [-2.007, 1.422, -2.007], [-10.037, 2.833, 0.0], [-6.022, 2.833, 0.0], [-2.007, 2.833, 0.0], [-8.029, 4.245, 0.0], [-4.015, 4.245, 0.0], [0.0, 4.245, 0.0], [-8.029, 0.0, 2.007], [-10.037, 1.422, 2.007], [-4.015, 0.0, 2.007], [-6.022, 1.422, 2.007], [0.0, 0.0, 2.007], [-2.007, 1.422, 2.007], [-10.037, 2.833, 4.015], [-6.022, 2.833, 4.015], [-2.007, 2.833, 4.015], [-8.029, 4.245, 4.015], [-4.015, 4.245, 4.015], [0.0, 4.245, 4.015], [-8.029, 0.0, 6.022], [-10.037, 1.422, 6.022], [-4.015, 0.0, 6.022], [-6.022, 1.422, 6.022], [0.0, 0.0, 6.022], [-2.007, 1.422, 6.022], [-12.036, 4.242, 8.017], [-4.028, 4.247, 8.024], [-8.02, 4.263, 8.051], [-2.014, 2.842, 8.021], [-10.019, 2.838, 8.031], [-6.03, 2.828, 8.052], [-12.033, 5.698, 9.996], [-4.048, 5.67, 10.029], [-8.007, 5.672, 10.085], [-2.024, 1.402, 9.999], [-10.015, 1.431, 10.043], [-6.025, 1.457, 10.108], [-0.007, 4.233, 11.955], [-2.014, 2.872, 11.948], [-4.01, 4.27, 12.041], [-10.021, 2.882, 12.028], [-8.009, 4.262, 12.12], [-6.005, 2.84, 12.174], [-0.138, 5.708, 13.86], [-10.081, 1.377, 13.944], [-3.897, 5.702, 14.036], [-2.012, 1.639, 14.028], [-6.004, 1.316, 14.174], [-8.103, 5.592, 14.208], [-3.07, 4.624, 16.099], [-1.279, 2.823, 16.181], [-11.036, 1.826, 16.159], [-0.724, 5.62, 16.318], [-8.411, 4.571, 16.486], [-5.73, 1.773, 16.615], [-6.315, 4.172, 17.834], [-3.792, 2.96, 17.881], [-7.843, 1.268, 17.881], [-10.253, 5.766, 17.932], [-9.687, 2.947, 17.942], [-0.008, 3.981, 17.993], [-4.433, 5.792, 18.005], [-2.085, 1.195, 17.978], [-3.107, 4.709, 19.834], [-9.063, 4.785, 19.894], [-4.982, 1.973, 19.879], [-10.994, 1.885, 19.825], [-6.692, 5.83, 19.908], [-0.686, 5.783, 19.824], [-7.36, 2.986, 19.875], [-1.361, 2.962, 19.903], [-4.375, 5.826, 21.746], [-10.409, 5.818, 21.749], [-3.67, 2.991, 21.779], [-9.707, 2.986, 21.713], [-6.058, 4.032, 21.756], [-0.052, 4.004, 21.767], [-8.01, 1.194, 21.758], [-2.004, 1.177, 21.721], [-3.097, 4.74, 23.659], [-9.081, 4.798, 23.631], [-4.991, 1.928, 23.655], [-11.015, 1.915, 23.611], [-6.704, 5.828, 23.656], [-0.705, 5.802, 23.562], [-7.395, 2.992, 23.589], [-1.334, 2.978, 23.722]]}}], "notes_on_the_results": {"notes": ["the search could add or remove atoms at the chemical potentials given, as if from a reservoir, and the interface energy includes what that gained; had the two crystals been their only source, with pure elements left over or the alloy's proportions shifted, the same cells would give 0.98 J/m², or less if those elements reacted in turn"]}, "run_times": ["structure search with the learned potential PET-MAD, 3 runs (87 to 185 atoms): 399 to 678 s each on 16 vCPUs (Intel Xeon).", "r²SCAN relaxation in our DFT code, 3 runs (87 to 185 atoms): 76 to 505 s each on 16 vCPUs (AMD EPYC, Intel Xeon).", "r²SCAN single point in our DFT code (87 atoms): 300 s on 16 vCPUs (AMD EPYC).", "r²SCAN single point in our DFT code (185 atoms): 194 s on 60 vCPUs (Intel Xeon).", "r²SCAN single point in our DFT code (143 atoms): 180 s on 16 vCPUs (AMD EPYC)."]}